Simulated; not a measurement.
{"material": "amorphous P₀.₆Hf₀.₄O₂.₃ on 4H-SiC", "family": "amorphous insulators on GaN and silicon carbide", "design": {"channel": "4H-SiC", "host": "P", "guest": "Hf", "share": 0.4, "nitrogen": 0}, "what": "one cell of amorphous P₀.₆Hf₀.₄O₂.₃", "formula": "Hf12O69P18", "method": "Quenched from the melt with the learned potential PET-MAD, which also gave the vibrations, and relaxed with its cell in r²SCAN (our DFT code). The gap with vibrations is from one snapshot, so its difference from the gap at rest is noisy. A gap is at Γ. It passes over one filled level for every 20 anions, and up to as many empty ones that are spread over fewer than ten atoms. The optical permittivity is from r²SCAN in VASP.", "check_against_measurements": {"summary": "Barriers for holes were compared with 18 photoemission values from three groups, mostly of simple oxides on GaN. A change of insulator within one group's values was 0.63 eV off, against 1.03 eV for predicting no change, but among the metal oxides alone it was hardly better than predicting no change. Barriers for electrons failed the same check (1.6 eV off, no better than no change), and oxynitrides, the interface's own dipole and the other properties are unchecked.", "properties": {"barrier for holes": {"bar": "missed, with an error in a change of 0.63 eV, where 0.5 was allowed and predicting no change gives 1.03", "least_change_taken_as_resolved": "0.65 eV"}}, "failed": {"barrier for electrons": "an error in a change of 1.63 eV, against a bar of 0.50 and 1.60 for predicting no change"}}, "known_limit": "Against 12 measured cases on GaN and SiC, ten of this method's conduction edges were within about 0.8 eV, as often high as low. MgO's was about 3 eV too low, and that of an oxide of Al and Ti 1.5 eV too high. So a change in the barrier for electrons between insulators was no better than predicting none.", "caveats": ["By our own rule, a cell is partly crystallised if its cations' strongest Bragg peak is over half a perfect crystal's. Glassy ones have 0.15 to 0.4 of it, and some lie between.", "The hybrid's gaps of these glasses can miss those of real films by about 2 eV either way. Silica's is 9.9 eV against a measured 8.9 (Afanas'ev and Stesmans, 2000), and MgO's barriers on GaN are 2.3 eV for holes and 0.1 for electrons, against a measured 1.2 and 2.8 (Supardan and colleagues, 2019)."], "quench_ps": 13.8, "partly_crystallised": false, "density_g_cm3": 4.04, "optical_permittivity_zz": 2.568, "gap_ev": {"r2scan": 5.121, "hse06": 6.303, "dielectric_dependent_pbe0": 8.526, "dielectric_dependent_pbe0_with_vibrations": 8.237}, "cations": {"Hf": {"anions_around": 6.25, "median_bond_angstrom": 2.103}, "P": {"anions_around": 4.056, "median_bond_angstrom": 1.534}}, "largest_force_left_ev_angstrom": 0.042, "structure_from_learned_potential": {"lattice_angstrom": [[11.692, 0.0, 0.0], [0.0, 11.692, 0.0], [0.0, 0.0, 11.692]], "sites_fractional": [["O", 0.0445, 0.3039, 0.0157], ["O", 0.5613, 0.0126, 0.0588], ["O", 0.0392, 0.4972, 0.9138], ["Hf", 0.5558, 0.1888, 0.1144], ["Hf", 0.6928, 0.5672, 0.3928], ["O", 0.8976, 0.0835, 0.2346], ["P", 0.1062, 0.0033, 0.0676], ["Hf", 0.7047, 0.6446, 0.847], ["O", 0.6122, 0.983, 0.6109], ["O", 0.7377, 0.1397, 0.5211], ["P", 0.2773, 0.5499, 0.6301], ["O", 0.5832, 0.4212, 0.3418], ["O", 0.8874, 0.2883, 0.3532], ["Hf", 0.6962, 0.7489, 0.1395], ["O", 0.8607, 0.5034, 0.3009], ["O", 0.4802, 0.5114, 0.1137], ["O", 0.1678, 0.0096, 0.1755], ["O", 0.099, 0.6921, 0.0839], ["O", 0.9516, 0.7912, 0.9577], ["O", 0.7346, 0.723, 0.3197], ["P", 0.2146, 0.1828, 0.7415], ["P", 0.8753, 0.8171, 0.6782], ["O", 0.6673, 0.176, 0.2427], ["O", 0.5775, 0.8681, 0.2188], ["O", 0.6903, 0.147, 0.7356], ["O", 0.6251, 0.3582, 0.0819], ["O", 0.7837, 0.958, 0.3435], ["O", 0.9497, 0.8646, 0.2723], ["P", 0.4096, 0.7501, 0.0797], ["O", 0.3821, 0.4843, 0.2978], ["P", 0.5032, 0.9577, 0.1618], ["O", 0.1075, 0.1089, 0.737], ["Hf", 0.42, 0.3017, 0.6069], ["O", 0.1277, 0.7164, 0.8749], ["Hf", 0.7823, 0.1469, 0.3526], ["P", 0.6434, 0.1036, 0.6072], ["P", 0.8784, 0.4105, 0.3975], ["O", 0.8944, 0.0941, 0.8973], ["O", 0.7887, 0.9141, 0.129], ["P", 0.0758, 0.7751, 0.982], ["O", 0.3928, 0.6189, 0.6036], ["O", 0.8291, 0.6393, 0.4987], ["P", 0.8651, 0.9569, 0.2312], ["P", 0.077, 0.4254, 0.0302], ["Hf", 0.8571, 0.7943, 0.4133], ["P", 0.646, 0.0973, 0.8535], ["O", 0.9832, 0.7485, 0.6418], ["O", 0.9307, 0.3383, 0.8154], ["O", 0.5185, 0.4462, 0.636], ["O", 0.727, 0.76, 0.964], ["O", 0.3374, 0.7094, 0.9801], ["O", 0.5322, 0.7233, 0.058], ["O", 0.1782, 0.289, 0.8068], ["O", 0.4528, 0.2924, 0.2224], ["O", 0.2049, 0.4586, 0.0245], ["O", 0.977, 0.9768, 0.069], ["P", 0.4478, 0.5753, 0.227], ["Hf", 0.0233, 0.1926, 0.8754], ["O", 0.422, 0.2039, 0.9875], ["O", 0.4143, 0.3191, 0.4319], ["P", 0.4199, 0.1777, 0.8621], ["O", 0.7679, 0.4234, 0.4671], ["O", 0.3615, 0.6716, 0.1853], ["O", 0.3068, 0.116, 0.823], ["O", 0.1786, 0.6095, 0.5727], ["O", 0.5643, 0.632, 0.7364], ["O", 0.6092, 0.5228, 0.9405], ["O", 0.6567, 0.1811, 0.9505], ["O", 0.6866, 0.5616, 0.1354], ["O", 0.5891, 0.6133, 0.5232], ["O", 0.985, 0.4458, 0.4655], ["O", 0.392, 0.8768, 0.1116], ["O", 0.8347, 0.8734, 0.5658], ["O", 0.7851, 0.7316, 0.7239], ["O", 0.2708, 0.5559, 0.7628], ["O", 0.0054, 0.6842, 0.3829], ["O", 0.8345, 0.5281, 0.8541], ["Hf", 0.2287, 0.5925, 0.918], ["P", 0.5224, 0.5754, 0.6275], ["O", 0.149, 0.885, 0.9958], ["O", 0.024, 0.477, 0.1357], ["O", 0.5444, 0.1897, 0.5864], ["O", 0.8994, 0.904, 0.7707], ["P", 0.942, 0.4661, 0.814], ["O", 0.4568, 0.058, 0.2265], ["P", 0.6111, 0.4835, 0.0642], ["Hf", 0.8521, 0.9376, 0.9404], ["O", 0.9884, 0.5158, 0.7047], ["Hf", 0.9837, 0.6273, 0.2164], ["O", 0.6931, 0.9793, 0.874], ["O", 0.5417, 0.6328, 0.2903], ["O", 0.8605, 0.6891, 0.1427], ["O", 0.5106, 0.0817, 0.8308], ["Hf", 0.9976, 0.603, 0.5459], ["O", 0.125, 0.0964, 0.9775], ["O", 0.2784, 0.1997, 0.6294], ["O", 0.2907, 0.4279, 0.5959], ["P", 0.4666, 0.3673, 0.3253], ["O", 0.4382, 0.2803, 0.7851]]}, "structure_after_r2scan": {"lattice_angstrom": [[11.824, -0.335, -0.272], [-0.335, 11.671, -0.016], [-0.272, -0.016, 11.342]], "sites_fractional": [["O", 0.0547, 0.3199, 0.0302], ["O", 0.5598, 0.0073, 0.0612], ["O", 0.0445, 0.512, 0.9258], ["Hf", 0.5586, 0.1832, 0.1208], ["Hf", 0.6834, 0.5674, 0.3893], ["O", 0.9222, 0.0898, 0.2356], ["P", 0.1124, 0.0042, 0.0798], ["Hf", 0.7121, 0.6383, 0.8506], ["O", 0.5851, 0.9896, 0.5987], ["O", 0.7237, 0.1423, 0.5134], ["P", 0.2762, 0.5486, 0.6267], ["O", 0.5551, 0.4182, 0.3642], ["O", 0.9006, 0.2856, 0.3517], ["Hf", 0.704, 0.7547, 0.1398], ["O", 0.9, 0.496, 0.2768], ["O", 0.4853, 0.5013, 0.1159], ["O", 0.1802, 0.9933, 0.1886], ["O", 0.1029, 0.7075, 0.0641], ["O", 0.9485, 0.7986, 0.9394], ["O", 0.7394, 0.725, 0.3183], ["P", 0.2034, 0.1742, 0.7477], ["P", 0.8584, 0.8215, 0.6663], ["O", 0.6866, 0.1659, 0.237], ["O", 0.5962, 0.8689, 0.227], ["O", 0.6754, 0.1528, 0.7303], ["O", 0.6302, 0.354, 0.1001], ["O", 0.8165, 0.9572, 0.3404], ["O", 0.9627, 0.8565, 0.2678], ["P", 0.4152, 0.746, 0.078], ["O", 0.364, 0.4665, 0.2815], ["P", 0.5161, 0.9522, 0.173], ["O", 0.091, 0.1038, 0.75], ["Hf", 0.4028, 0.2945, 0.602], ["O", 0.1237, 0.7372, 0.8515], ["Hf", 0.7988, 0.1382, 0.3535], ["P", 0.6251, 0.1099, 0.5949], ["P", 0.8861, 0.4116, 0.3793], ["O", 0.8963, 0.0968, 0.9114], ["O", 0.7973, 0.9162, 0.1243], ["P", 0.0729, 0.7895, 0.9612], ["O", 0.3955, 0.6142, 0.5994], ["O", 0.8288, 0.6289, 0.4914], ["P", 0.8967, 0.9602, 0.2186], ["P", 0.0989, 0.4407, 0.0417], ["Hf", 0.867, 0.7971, 0.4161], ["P", 0.6357, 0.0988, 0.8496], ["O", 0.967, 0.7769, 0.6089], ["O", 0.9422, 0.345, 0.8172], ["O", 0.5081, 0.4392, 0.6333], ["O", 0.7245, 0.7698, 0.955], ["O", 0.3422, 0.7268, 0.9657], ["O", 0.5352, 0.7188, 0.0626], ["O", 0.1826, 0.2818, 0.8176], ["O", 0.4501, 0.2783, 0.221], ["O", 0.2231, 0.4724, 0.0159], ["O", 0.9816, 0.9674, 0.0865], ["P", 0.4382, 0.5635, 0.2252], ["Hf", 0.0252, 0.2009, 0.8899], ["O", 0.4212, 0.1902, 0.9916], ["O", 0.3771, 0.3044, 0.423], ["P", 0.4138, 0.1654, 0.8623], ["O", 0.7641, 0.4202, 0.4184], ["O", 0.3566, 0.6529, 0.1666], ["O", 0.296, 0.1027, 0.8247], ["O", 0.1799, 0.6077, 0.566], ["O", 0.565, 0.6197, 0.747], ["O", 0.6374, 0.5298, 0.972], ["O", 0.6508, 0.1832, 0.9501], ["O", 0.6814, 0.5543, 0.187], ["O", 0.5941, 0.6098, 0.531], ["O", 0.974, 0.4488, 0.4792], ["O", 0.4021, 0.8661, 0.1298], ["O", 0.7937, 0.866, 0.5576], ["O", 0.7943, 0.7183, 0.7222], ["O", 0.2719, 0.5637, 0.7627], ["O", 0.0087, 0.6872, 0.385], ["O", 0.8379, 0.5225, 0.8607], ["Hf", 0.2184, 0.6133, 0.9101], ["P", 0.5202, 0.5687, 0.6286], ["O", 0.1409, 0.907, 0.9802], ["O", 0.07, 0.5007, 0.1517], ["O", 0.532, 0.197, 0.5726], ["O", 0.8829, 0.9139, 0.7585], ["P", 0.9461, 0.4738, 0.8219], ["O", 0.4756, 0.0499, 0.2422], ["P", 0.6176, 0.4794, 0.0923], ["Hf", 0.8427, 0.9375, 0.9344], ["O", 0.9913, 0.5351, 0.7155], ["Hf", 0.9889, 0.6413, 0.2116], ["O", 0.6866, 0.9844, 0.8688], ["O", 0.5206, 0.6299, 0.3045], ["O", 0.8574, 0.6828, 0.1289], ["O", 0.5002, 0.0729, 0.8278], ["Hf", 0.9961, 0.6074, 0.5463], ["O", 0.1218, 0.1132, 0.0072], ["O", 0.2576, 0.1913, 0.6298], ["O", 0.2822, 0.4242, 0.5984], ["P", 0.4448, 0.356, 0.3255], ["O", 0.4315, 0.269, 0.7841]]}, "run_times": ["r²SCAN and HSE06 on the channel's crystal in our DFT code (8 atoms): 8 s on 16 vCPUs (Intel Xeon).", "melt, quench and vibrations of the glass with PET-MAD, 6 runs (99 atoms): 1,644 to 2,021 s each on 4 vCPUs (AMD EPYC).", "r²SCAN relaxation of the glass in our DFT code, 6 runs (99 atoms): 142 to 767 s each on 16 vCPUs (AMD EPYC, Intel Xeon).", "levels of the glass in our DFT code, once with HSE06 and twice with dielectric-dependent PBE0, 6 runs (99 atoms): 315 to 812 s each on 16 vCPUs (AMD EPYC, Intel Xeon).", "melt and quench of the insulator on the channel with PET-MAD, 10 runs (279 atoms): 966 to 2,751 s each on 16 vCPUs (AMD EPYC, Intel Xeon).", "r²SCAN relaxation of the stack in our DFT code, 10 runs (375 atoms): 264 to 653 s each on 16 vCPUs (AMD EPYC, Intel Xeon)."]}